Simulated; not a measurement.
{"defect": "a vacancy of Ge", "place": "7.5 Å into the Ge from interface 1, Ge(111) under GeO₂", "stack": "GeO₂ on Ge(111)", "series": ["the Ge vacancy in a stack of GeO₂ on Ge(111), by its depth at interface 1, Ge(111) under GeO₂"], "model": "The clean cell has 187 atoms and is 12.0 × 10.6 Å in the plane. It repeats 16 Å of Ge and 12 Å of amorphous GeO₂, with no vacuum. In the plane the Ge has r²SCAN's lattice constant (a = 5.677 Å). The film is one small, fully bonded network of about 3.7 g/cm³, which stands in for the glass. The channel's atoms with one, two and three bonds to O number 7, 0 and 1 at interface 1, and 7, 0 and 1 at interface 2. The cell is one of 48 networks that were annealed by switching bonds under a model of springs, with four H atoms on chosen sorts of site. The learned potential PET-MAD relaxed the lowest, and r²SCAN chose among eight for a low energy, a clean gap, a small field in the channel and a usual density. The cell was aged until 47 anneals and pushes with PET-MAD proposed nothing that r²SCAN put 0.01 eV lower. r²SCAN then relaxed its atoms and its period. A real interface has many local structures, and this is only one.", "method": "Plane-wave PAW DFT in our DFT code, with waves that fade out about a cutoff of 510 eV and end at 561, the one k-point (¼, ¼, ¼) and 0.01 eV of Gaussian smearing. The meta-GGA r²SCAN and the screened hybrid HSE06 each relaxed all the atoms, at a fixed lattice. The learned potential PET-MAD, which knows no charge, relaxed 62 starts near this site and proposed 24 forms. Rough neutral single points, and then the relaxed states' orbitals, suggested which charges could be stable with the Fermi level between about -0.2 and 1.1 eV on HSE06's scale below. No charge past ±4 was tried, nor past ±2 in a cell that differs from the clean one only by an O atom or an added H. r²SCAN relaxed the likeliest forms, and some that were built by rule, with the charge +4, +3, +2, +1, 0, −1, −2, −3 or −4. In each charge that it held, it also relaxed any new form among the lowest two that another learned potential found from those forms and 32 or more distortions. That search had two rounds, whose starts and forms are counted together, repeats included. The second had more and other distortions, and handed up to twice as many forms to r²SCAN. HSE06 relaxed the lowest of them and further starts, with the charge +1, 0, −1, −2, −3 or −4. Each charge's lowest state was then solved again, in every functional, with a free spin and a search for lower electronic states. A charge counts only if it stays at the defect. Its periodic images are removed by this study's own solution of Komsa and Pasquarello's model, with a Gaussian charge and a fitted dipole between layers of calculated permittivity, lined up at the far atoms. As a check, HSE06 relaxed each state again in a cell of twice the area, without that search. A layer's band edges are calculated apart, in the same functional on a k-mesh, and lined up by the potential at its inner atoms. They are the bulk material's, and lack a thin layer's confinement, though a monolayer's are those of the lone sheet. A crystal's have r²SCAN's shift from spin–orbit coupling, which nothing else has, and a glass's lie in the tails of its bands. No energy has vibrations or temperature.", "known_errors": "Against 10 measured levels of dangling bonds at Si and SiC under SiO₂, HSE06 was 0.58 eV off on average (28% of the gap). That failed our check, as it did no better between like cases than predicting no change. On Si its +1/0 levels were on average 0.31 eV too low (28%), and its 0/−1 levels 0.13 eV too high (12%). On SiC those of a C adatom over a second-layer C, which may not be the measured centre, were 2.01 eV too high (62%). Against 46 measured levels of main-group defects in bulk crystals, placed in the middle of such stacks' channels, HSE06 gave a value for 43, and was 0.13 eV off on average (7% of the gap). That missed our marks, but beat predicting no change between like cases. Against 24 measured levels of transition metals placed likewise, HSE06 was 0.18 eV off on average (13% of the gap). That passed our check. Against 9 measured levels in insulators, which are less surely assigned, HSE06 gave a value for 7, and was 0.54 eV off on average (8% of the insulator's calculated gap), mostly too low. That missed our marks, but beat predicting no change between like cases. Against 36 measured valence offsets at insulators, HSE06 was 0.73 eV off on average (36% of their size), mostly too low. That missed our marks, but beat predicting no change between like cases. HSE06's isotropic hyperfine couplings were a median of 22% from 9 measured ones. That missed our marks, but beat predicting no change between like cases. This stack's HSE06 barrier for holes from Ge into amorphous GeO₂, as a mean over its interfaces, is 0.59 eV (15%) under the median of 3 laboratories' measurements, which span 0.9 eV. A 4×4 k-mesh moved r²SCAN's formation energies of seven defects by up to 0.03 eV (about 1%) in a stack on Si that is 12 Å wide, and a Si vacancy's by 0.18 eV (about 5%) in one of 11 Å. The search for forms had one round unless the method says two, and it can miss a lower one, above all in a glass. After one round, a harder search put some charge over 0.1 eV lower in r²SCAN in 18 of 70 random defects, by 0.55 eV on average (19% of those formation energies) and up to 1.3. After two, a third round did so in 8 of 50 others, by 0.47 eV on average (23% of those formation energies) and up to 1.0. A state with fewer than two unpaired electrons had our DFT code's light search for lower electronic states, and its standard one lowered none of 180 such states. In 139 defects, VASP's r²SCAN levels on the same structures differed by 0.02 eV on average (0.8% of the first layer's HSE06 gap).", "notes": ["In r²SCAN charge 0 lies 0.25 eV lower, by its relaxation alone, once the defect has moved to a site nearby, which isn't counted here.", "In r²SCAN charge −1 lies 0.11 eV lower, by its relaxation alone, once the defect has moved to a site nearby, which isn't counted here.", "At a level outside the gap of Ge, one of the two charges would in time give its carrier to those bands. It stays at the defect here, since this thin cell's gap is wider or its own atoms hold it."], "conventions": "Edges, levels and orbitals count from each functional's own valence edge of Ge, where that layer comes nearest to the defect. A formation energy has the Fermi level there, and exchanges atoms with Ge. A solid element has its r²SCAN structure, a dense k-mesh, and no spin unless it's Cr, Mn, Fe, Co or Ni. Atoms keep their numbers in the clean stack. The near atoms' places count from the defect's centre, with z across the layers. Each is at its periodic image nearest that, so a bond may cross the cell's edge. An IAO charge is an atom's charge in our DFT code's intrinsic atomic orbitals. A distortion includes any shift of whole layers against each other, which so small a cell can exaggerate.", "the_site_in_the_clean_stack_in_HSE06": {"atoms": [{"atom": "Ge52", "bonds_angstrom": ["Ge 2.451", "Ge 2.455", "Ge 2.476", "Ge 2.488"], "bond_angles_degrees": [107.5, 109.4, 109.5, 109.6, 110.2, 110.6], "iao_charge": 0.0}], "distances_between_its_neighbours_angstrom": [3.96, 4.03, 4.03, 4.04, 4.06, 4.06]}, "band_edges_eV": {"HSE06": {"Ge": {"valence": 0.0, "conduction": 0.67}, "amorphous GeO₂": {"valence": -3.24, "conduction": 1.95}}, "HISS": {"Ge": {"valence": 0.0, "conduction": 0.93}, "amorphous GeO₂": {"valence": -3.73, "conduction": 2.55}}, "TASK": {"Ge": {"valence": 0.0, "conduction": 0.73}, "amorphous GeO₂": {"valence": -2.82, "conduction": 2.41}}, "r²SCAN": {"Ge": {"valence": 0.0, "conduction": 0.26}, "amorphous GeO₂": {"valence": -2.58, "conduction": 1.36}}, "G₀W₀ from HSE06, in the bulk crystal, on HSE06's scale, with no like correction to the defect's levels": {"known_error": "G₀W₀'s edges aren't shown to be better than the hybrids'.", "Ge": {"valence": -0.51, "conduction": 0.27}}}, "lowest held charges as the Fermi level rises through the gap of Ge": {"HSE06": ["−1", "−2", "−3"], "HISS": ["0", "−1", "−2", "−3"], "TASK": ["−1", "−2", "−3"], "r²SCAN": ["−2"]}, "charge_transition_levels": [{"charges": "0/−1", "eV": {"HSE06": -0.06, "HISS": 0.14, "TASK": -0.09, "r²SCAN": -0.25}, "against Ge": {"under the valence edge": ["HSE06", "TASK", "r²SCAN"], "in the gap": ["HISS"]}, "in_HSE06": {"both_charges_can_be_the_lowest": true, "from the edges of Ge, eV": {"over_valence": -0.06, "under_conduction": 0.73}, "from the edges of amorphous GeO₂, eV": {"over_valence": 3.18, "under_conduction": 2.01}, "at the fixed atoms of charge 0": {"vertical_level_eV": 0.17, "relaxation_energy_eV": 0.23}, "at the fixed atoms of charge −1": {"vertical_level_eV": -0.28, "relaxation_energy_eV": 0.22}, "eV in a cell of twice the area": 0.05}}, {"charges": "−1/−2", "eV": {"HSE06": 0.14, "HISS": 0.44, "TASK": 0.15, "r²SCAN": -0.03}, "against Ge": {"in the gap": ["HSE06", "HISS", "TASK"], "under the valence edge": ["r²SCAN"]}, "in_HSE06": {"both_charges_can_be_the_lowest": true, "from the edges of Ge, eV": {"over_valence": 0.14, "under_conduction": 0.52}, "from the edges of amorphous GeO₂, eV": {"over_valence": 3.38, "under_conduction": 1.8}, "at the fixed atoms of charge −1": {"vertical_level_eV": 0.41, "relaxation_energy_eV": 0.26}, "at the fixed atoms of charge −2": {"vertical_level_eV": -0.02, "relaxation_energy_eV": 0.16}, "eV in a cell of twice the area": 0.25}}, {"charges": "−2/−3", "eV": {"HSE06": 0.53, "HISS": 0.73, "TASK": 0.46, "r²SCAN": 0.36}, "against Ge": {"in the gap": ["HSE06", "HISS", "TASK"], "over the conduction edge": ["r²SCAN"]}, "in_HSE06": {"both_charges_can_be_the_lowest": true, "from the edges of Ge, eV": {"over_valence": 0.53, "under_conduction": 0.13}, "from the edges of amorphous GeO₂, eV": {"over_valence": 3.77, "under_conduction": 1.41}, "at the fixed atoms of charge −2": {"vertical_level_eV": 0.69, "relaxation_energy_eV": 0.16}, "at the fixed atoms of charge −3": {"vertical_level_eV": 0.44, "relaxation_energy_eV": 0.09}, "eV in a cell of twice the area": 0.51}}, {"charges": "−3/−4", "eV": {"HSE06": 0.78, "HISS": 1.06, "TASK": 0.83, "r²SCAN": 0.6}, "against Ge": {"over the conduction edge": ["HSE06", "HISS", "TASK", "r²SCAN"]}, "in_HSE06": {"both_charges_can_be_the_lowest": true, "mass_weighted_distortion_angstrom_root_u": 3.0, "from the edges of Ge, eV": {"over_valence": 0.78, "under_conduction": -0.12}, "from the edges of amorphous GeO₂, eV": {"over_valence": 4.02, "under_conduction": 1.16}, "at the fixed atoms of charge −3": {"vertical_level_eV": 0.95, "relaxation_energy_eV": 0.17}, "at the fixed atoms of charge −4": {"vertical_level_eV": 0.68, "relaxation_energy_eV": 0.1}, "eV in a cell of twice the area": 0.72}}], "U = E(q+1) + E(q−1) − 2E(q), in eV, by q": {"0": {"r²SCAN": 0.26}, "−1": {"HSE06": 0.21, "HISS": 0.3, "TASK": 0.24, "r²SCAN": 0.21}, "−2": {"HSE06": 0.39, "HISS": 0.29, "TASK": 0.3, "r²SCAN": 0.39}, "−3": {"HSE06": 0.25, "HISS": 0.33, "TASK": 0.37, "r²SCAN": 0.24}}, "charge_states": [{"charge": "0", "formation_energy_eV": {"HSE06": 3.45, "HISS": 3.99, "r²SCAN": 3.31}, "in_HSE06": {"net_spin_moment_mu_B": 0, "atoms": [{"atom": "Ge43", "bonds_angstrom": {"Ge34": 2.427, "Ge53": 2.436, "Ge54": 2.442}, "bond_angles_degrees": [111.0, 112.6, 115.7], "iao_charge": 0.09, "iao_charge_in_the_clean_stack": 0.0}, {"atom": "Ge45", "bonds_angstrom": {"Ge50": 2.489, "Ge51": 2.501, "Ge36": 2.592}, "bond_angles_degrees": [97.5, 98.4, 106.5], "iao_charge": -0.01, "iao_charge_in_the_clean_stack": 0.0}, {"atom": "Ge61", "bonds_angstrom": {"Ge71": 2.482, "Ge67": 2.523, "Ge72": 2.595}, "bond_angles_degrees": [99.9, 103.7, 107.6], "iao_charge": 0.02, "iao_charge_in_the_clean_stack": 0.0}, {"atom": "Ge44", "bonds_angstrom": {"Ge35": 2.46, "Ge49": 2.471, "Ge48": 2.518}, "bond_angles_degrees": [100.0, 100.7, 104.2], "iao_charge": -0.15, "iao_charge_in_the_clean_stack": 0.0}], "distances_across_the_defect_angstrom": {"Ge45–Ge61": 3.04, "Ge45–Ge44": 3.6, "Ge61–Ge44": 3.69, "Ge43–Ge45": 3.86, "Ge43–Ge44": 3.93, "Ge43–Ge61": 3.97}, "largest_move_of_a_host_atom_angstrom": {"within 5 Å": 0.51, "beyond": 0.69}, "localised_orbitals": [{"eV": -0.61, "spin": "both", "filling": 1.0, "share_on_the_near_atoms": 0.43, "largest_shares": {"Ge44": 0.17, "Ge49": 0.04, "Ge35": 0.03, "Ge45": 0.03}}, {"eV": 0.2, "spin": "both", "filling": 0.0, "share_on_the_near_atoms": 0.62, "largest_shares": {"Ge61": 0.15, "Ge45": 0.1, "Ge43": 0.09, "Ge36": 0.05}}, {"eV": 0.37, "spin": "both", "filling": 0.0, "share_on_the_near_atoms": 0.66, "largest_shares": {"Ge43": 0.23, "Ge45": 0.07, "Ge44": 0.06, "Ge40": 0.04}}], "included_correction_for_periodic_images_eV": 0.0, "near_atoms_angstrom": {"Ge45": [-0.03, -1.99, -0.42], "Ge61": [-0.05, -0.32, 2.11], "Ge44": [1.81, 1.08, -0.76], "Ge43": [-2.12, 1.21, -0.91], "Ge36": [-0.01, -2.11, -3.01], "Ge72": [0.04, 2.12, 3.01], "Ge51": [2.01, -3.39, -0.02], "Ge71": [2.0, -1.24, 3.17], "Ge48": [3.98, 0.01, -0.08], "Ge53": [-1.93, 3.49, -0.07], "Ge50": [-1.99, -3.47, -0.01], "Ge54": [-4.0, -0.08, -0.05], "Ge49": [2.07, 3.46, -0.12], "Ge35": [2.13, 1.25, -3.19], "Ge34": [-1.98, 1.17, -3.34], "Ge67": [-2.03, -1.32, 3.3], "Ge26": [2.05, -1.08, -3.92]}}, "change of HSE06's formation energy in a cell of twice the area, eV": -0.09, "higher_forms_without_the_electronic_search": {"HSE06": [{"eV_higher": 0.09, "net_spin_moment_mu_B": 2}], "r²SCAN": [{"eV_higher": 0.05, "net_spin_moment_mu_B": 2}, {"eV_higher": 0.09, "net_spin_moment_mu_B": 0}]}}, {"charge": "−1", "formation_energy_eV": {"HSE06": 3.39, "HISS": 4.13, "r²SCAN": 3.06}, "in_HSE06": {"net_spin_moment_mu_B": 1, "atoms": [{"atom": "Ge43", "bonds_angstrom": {"Ge34": 2.487, "Ge54": 2.495, "Ge53": 2.596}, "bond_angles_degrees": [98.7, 102.3, 103.7], "iao_charge": 0.02, "iao_charge_in_the_clean_stack": 0.0}, {"atom": "Ge45", "bonds_angstrom": {"Ge36": 2.486, "Ge50": 2.489, "Ge51": 2.596}, "bond_angles_degrees": [96.7, 99.5, 102.7], "iao_charge": -0.04, "iao_charge_in_the_clean_stack": 0.0}, {"atom": "Ge61", "bonds_angstrom": {"Ge71": 2.46, "Ge72": 2.482, "Ge67": 2.51}, "bond_angles_degrees": [106.8, 108.7, 110.5], "iao_charge": -0.02, "iao_charge_in_the_clean_stack": 0.0}, {"atom": "Ge44", "bonds_angstrom": {"Ge49": 2.487, "Ge35": 2.489, "Ge48": 2.533}, "bond_angles_degrees": [97.0, 99.2, 102.4], "iao_charge": -0.16, "iao_charge_in_the_clean_stack": 0.0}], "distances_across_the_defect_angstrom": {"Ge43–Ge45": 3.05, "Ge43–Ge44": 3.46, "Ge45–Ge44": 3.54, "Ge45–Ge61": 3.67, "Ge61–Ge44": 3.7, "Ge43–Ge61": 3.71}, "largest_move_of_a_host_atom_angstrom": {"within 5 Å": 0.47, "beyond": 0.19}, "hirshfeld_spins": {"Ge61": 0.41}, "hyperfine_couplings_MHz": [{"atom": "Ge61", "isotope": "Ge-73", "isotropic": -159.5, "principal_values": [-201.0, -139.0, -138.5]}, {"atom": "Ge44", "isotope": "Ge-73", "isotropic": -21.0, "principal_values": [-22.1, -21.0, -20.0]}, {"atom": "Ge80", "isotope": "Ge-73", "isotropic": -15.6, "principal_values": [-19.9, -13.7, -13.3]}, {"atom": "Ge76", "isotope": "Ge-73", "isotropic": -14.0, "principal_values": [-18.4, -12.1, -11.5]}], "localised_orbitals": [{"eV": -0.43, "spin": "up", "filling": 1.0, "share_on_the_near_atoms": 0.49, "largest_shares": {"Ge44": 0.14, "Ge45": 0.07, "Ge49": 0.04, "Ge61": 0.04}}, {"eV": -0.39, "spin": "down", "filling": 1.0, "share_on_the_near_atoms": 0.56, "largest_shares": {"Ge44": 0.2, "Ge45": 0.07, "Ge49": 0.06, "Ge48": 0.04}}, {"eV": -0.32, "spin": "up", "filling": 1.0, "share_on_the_near_atoms": 0.56, "largest_shares": {"Ge61": 0.19, "Ge44": 0.09, "Ge35": 0.04, "Ge67": 0.04}}, {"eV": 0.47, "spin": "down", "filling": 0.0, "share_on_the_near_atoms": 0.61, "largest_shares": {"Ge61": 0.22, "Ge43": 0.09, "Ge71": 0.04, "Ge45": 0.04}}, {"eV": 0.5, "spin": "up", "filling": 0.0, "share_on_the_near_atoms": 0.65, "largest_shares": {"Ge43": 0.16, "Ge45": 0.12, "Ge51": 0.07, "Ge53": 0.06}}, {"eV": 0.55, "spin": "down", "filling": 0.0, "share_on_the_near_atoms": 0.64, "largest_shares": {"Ge61": 0.11, "Ge45": 0.1, "Ge43": 0.1, "Ge53": 0.05}}], "included_correction_for_periodic_images_eV": 0.04, "near_atoms_angstrom": {"Ge45": [-0.23, -1.9, -0.76], "Ge43": [-1.73, 0.76, -0.82], "Ge44": [1.72, 1.06, -0.69], "Ge61": [-0.02, -0.03, 2.39], "Ge53": [-1.85, 3.25, -0.11], "Ge51": [1.88, -3.26, -0.1], "Ge36": [-0.05, -2.26, -3.21], "Ge34": [-1.96, 1.05, -3.27], "Ge54": [-3.96, -0.11, -0.11], "Ge48": [3.96, 0.05, -0.09], "Ge35": [2.09, 1.19, -3.15], "Ge71": [2.01, -1.14, 3.23], "Ge72": [0.05, 2.31, 3.22], "Ge49": [2.04, 3.46, -0.11], "Ge50": [-2.0, -3.52, -0.09], "Ge67": [-2.03, -1.23, 3.29], "Ge26": [2.01, -1.13, -3.95]}}, "change of HSE06's formation energy in a cell of twice the area, eV": 0.02}, {"charge": "−2", "formation_energy_eV": {"HSE06": 3.53, "HISS": 4.57, "r²SCAN": 3.03}, "in_HSE06": {"net_spin_moment_mu_B": 0, "atoms": [{"atom": "Ge43", "bonds_angstrom": {"Ge34": 2.481, "Ge54": 2.515, "Ge53": 2.62}, "bond_angles_degrees": [98.1, 99.9, 102.7], "iao_charge": 0.02, "iao_charge_in_the_clean_stack": 0.0}, {"atom": "Ge45", "bonds_angstrom": {"Ge36": 2.496, "Ge50": 2.501, "Ge51": 2.618}, "bond_angles_degrees": [96.1, 98.2, 101.8], "iao_charge": 0.0, "iao_charge_in_the_clean_stack": 0.0}, {"atom": "Ge61", "bonds_angstrom": {"Ge71": 2.481, "Ge72": 2.52, "Ge67": 2.543}, "bond_angles_degrees": [98.4, 100.5, 101.5], "iao_charge": -0.16, "iao_charge_in_the_clean_stack": 0.0}, {"atom": "Ge44", "bonds_angstrom": {"Ge35": 2.489, "Ge49": 2.494, "Ge48": 2.548}, "bond_angles_degrees": [97.2, 99.3, 101.7], "iao_charge": -0.14, "iao_charge_in_the_clean_stack": 0.0}], "distances_across_the_defect_angstrom": {"Ge43–Ge45": 2.95, "Ge45–Ge61": 3.34, "Ge43–Ge44": 3.38, "Ge61–Ge44": 3.44, "Ge43–Ge61": 3.46, "Ge45–Ge44": 3.5}, "largest_move_of_a_host_atom_angstrom": {"within 5 Å": 0.52, "beyond": 0.31}, "localised_orbitals": [{"eV": -0.23, "spin": "both", "filling": 1.0, "share_on_the_near_atoms": 0.46, "largest_shares": {"Ge44": 0.14, "Ge45": 0.06, "Ge49": 0.04, "Ge48": 0.03}}, {"eV": -0.02, "spin": "both", "filling": 1.0, "share_on_the_near_atoms": 0.56, "largest_shares": {"Ge61": 0.21, "Ge67": 0.05, "Ge44": 0.05, "Ge71": 0.04}}, {"eV": 0.69, "spin": "both", "filling": 0.0, "share_on_the_near_atoms": 0.63, "largest_shares": {"Ge43": 0.14, "Ge45": 0.12, "Ge51": 0.07, "Ge53": 0.06}}], "included_correction_for_periodic_images_eV": 0.13, "near_atoms_angstrom": {"Ge45": [-0.25, -1.84, -0.74], "Ge43": [-1.68, 0.74, -0.85], "Ge61": [0.0, -0.06, 2.08], "Ge44": [1.69, 1.07, -0.7], "Ge53": [-1.85, 3.24, -0.1], "Ge51": [1.87, -3.24, -0.07], "Ge72": [0.05, 2.2, 3.2], "Ge36": [-0.07, -2.25, -3.2], "Ge71": [1.93, -1.09, 3.24], "Ge54": [-3.93, -0.09, -0.1], "Ge48": [3.94, 0.06, -0.07], "Ge35": [2.08, 1.21, -3.15], "Ge34": [-1.99, 1.07, -3.29], "Ge67": [-1.93, -1.19, 3.29], "Ge49": [2.02, 3.47, -0.1], "Ge50": [-1.99, -3.5, -0.07], "Ge26": [2.0, -1.12, -3.94]}}, "change of HSE06's formation energy in a cell of twice the area, eV": 0.12}, {"charge": "−3", "formation_energy_eV": {"HSE06": 4.06, "HISS": 5.3, "r²SCAN": 3.39}, "in_HSE06": {"net_spin_moment_mu_B": 1, "atoms": [{"atom": "Ge43", "bonds_angstrom": {"Ge34": 2.504, "Ge54": 2.525, "Ge53": 2.584}, "bond_angles_degrees": [96.7, 97.9, 99.1], "iao_charge": -0.05, "iao_charge_in_the_clean_stack": 0.0}, {"atom": "Ge45", "bonds_angstrom": {"Ge36": 2.501, "Ge50": 2.508, "Ge51": 2.567}, "bond_angles_degrees": [96.1, 98.1, 98.6], "iao_charge": -0.07, "iao_charge_in_the_clean_stack": 0.0}, {"atom": "Ge61", "bonds_angstrom": {"Ge71": 2.494, "Ge72": 2.516, "Ge67": 2.549}, "bond_angles_degrees": [98.6, 99.9, 101.5], "iao_charge": -0.14, "iao_charge_in_the_clean_stack": 0.0}, {"atom": "Ge44", "bonds_angstrom": {"Ge35": 2.499, "Ge49": 2.505, "Ge48": 2.535}, "bond_angles_degrees": [96.2, 97.7, 101.3], "iao_charge": -0.13, "iao_charge_in_the_clean_stack": 0.0}], "distances_across_the_defect_angstrom": {"Ge43–Ge45": 3.03, "Ge43–Ge44": 3.29, "Ge45–Ge61": 3.3, "Ge43–Ge61": 3.31, "Ge61–Ge44": 3.37, "Ge45–Ge44": 3.39}, "largest_move_of_a_host_atom_angstrom": {"within 5 Å": 0.52, "beyond": 0.72}, "hirshfeld_spins": {"Ge43": 0.17, "Ge45": 0.13, "Ge51": 0.08, "Ge53": 0.07}, "hyperfine_couplings_MHz": [{"atom": "Ge43", "isotope": "Ge-73", "isotropic": -214.5, "principal_values": [-226.6, -209.1, -207.9]}, {"atom": "Ge45", "isotope": "Ge-73", "isotropic": -163.1, "principal_values": [-172.3, -159.3, -157.6]}, {"atom": "Ge53", "isotope": "Ge-73", "isotropic": -34.5, "principal_values": [-41.8, -31.2, -30.4]}, {"atom": "Ge51", "isotope": "Ge-73", "isotropic": -30.3, "principal_values": [-38.3, -26.4, -26.1]}], "localised_orbitals": [{"eV": 0.02, "spin": "down", "filling": 1.0, "share_on_the_near_atoms": 0.56, "largest_shares": {"Ge44": 0.17, "Ge45": 0.07, "Ge49": 0.05, "Ge50": 0.04}}, {"eV": 0.17, "spin": "up", "filling": 1.0, "share_on_the_near_atoms": 0.55, "largest_shares": {"Ge61": 0.2, "Ge67": 0.04, "Ge43": 0.04, "Ge71": 0.04}}, {"eV": 0.21, "spin": "down", "filling": 1.0, "share_on_the_near_atoms": 0.56, "largest_shares": {"Ge61": 0.19, "Ge72": 0.04, "Ge43": 0.04, "Ge45": 0.04}}, {"eV": 0.46, "spin": "up", "filling": 1.0, "share_on_the_near_atoms": 0.6, "largest_shares": {"Ge43": 0.12, "Ge45": 0.1, "Ge51": 0.06, "Ge53": 0.06}}, {"eV": 0.95, "spin": "down", "filling": 0.0, "share_on_the_near_atoms": 0.63, "largest_shares": {"Ge43": 0.14, "Ge45": 0.11, "Ge51": 0.07, "Ge53": 0.07}}], "included_correction_for_periodic_images_eV": 0.31, "near_atoms_angstrom": {"Ge43": [-1.6, 0.79, -0.75], "Ge45": [-0.13, -1.86, -0.7], "Ge61": [-0.02, -0.02, 2.04], "Ge44": [1.68, 1.01, -0.68], "Ge53": [-1.89, 3.28, -0.12], "Ge51": [1.88, -3.33, -0.1], "Ge71": [1.92, -1.09, 3.18], "Ge72": [0.05, 2.21, 3.19], "Ge54": [-3.9, -0.05, -0.13], "Ge36": [-0.05, -2.29, -3.16], "Ge34": [-2.0, 1.07, -3.21], "Ge35": [2.08, 1.18, -3.14], "Ge48": [3.95, 0.04, -0.1], "Ge49": [2.02, 3.43, -0.11], "Ge67": [-1.93, -1.17, 3.27], "Ge50": [-1.95, -3.48, -0.09], "Ge26": [2.0, -1.15, -3.93]}}, "change of HSE06's formation energy in a cell of twice the area, eV": 0.1}, {"charge": "−4", "formation_energy_eV": {"HSE06": 4.84, "HISS": 6.35, "r²SCAN": 4.0}, "in_HSE06": {"net_spin_moment_mu_B": 0, "atoms": [{"atom": "Ge43", "bonds_angstrom": {"Ge34": 2.528, "Ge54": 2.544, "Ge53": 2.548}, "bond_angles_degrees": [93.0, 94.5, 97.0], "iao_charge": -0.11, "iao_charge_in_the_clean_stack": 0.0}, {"atom": "Ge45", "bonds_angstrom": {"Ge36": 2.514, "Ge51": 2.521, "Ge50": 2.524}, "bond_angles_degrees": [95.0, 95.3, 98.3], "iao_charge": -0.12, "iao_charge_in_the_clean_stack": 0.0}, {"atom": "Ge61", "bonds_angstrom": {"Ge71": 2.505, "Ge72": 2.522, "Ge67": 2.557}, "bond_angles_degrees": [98.8, 99.4, 100.8], "iao_charge": -0.1, "iao_charge_in_the_clean_stack": 0.0}, {"atom": "Ge44", "bonds_angstrom": {"Ge35": 2.513, "Ge49": 2.516, "Ge48": 2.524}, "bond_angles_degrees": [95.3, 95.6, 100.5], "iao_charge": -0.1, "iao_charge_in_the_clean_stack": 0.0}], "distances_across_the_defect_angstrom": {"Ge43–Ge45": 3.09, "Ge43–Ge61": 3.18, "Ge43–Ge44": 3.19, "Ge45–Ge61": 3.21, "Ge45–Ge44": 3.26, "Ge61–Ge44": 3.27}, "largest_move_of_a_host_atom_angstrom": {"within 5 Å": 0.57, "beyond": 0.73}, "localised_orbitals": [{"eV": 0.21, "spin": "both", "filling": 1.0, "share_on_the_near_atoms": 0.57, "largest_shares": {"Ge44": 0.17, "Ge45": 0.07, "Ge49": 0.06, "Ge50": 0.05}}, {"eV": 0.41, "spin": "both", "filling": 1.0, "share_on_the_near_atoms": 0.55, "largest_shares": {"Ge61": 0.17, "Ge43": 0.05, "Ge45": 0.05, "Ge72": 0.05}}, {"eV": 0.71, "spin": "both", "filling": 1.0, "share_on_the_near_atoms": 0.6, "largest_shares": {"Ge43": 0.12, "Ge45": 0.1, "Ge51": 0.07, "Ge53": 0.06}}], "included_correction_for_periodic_images_eV": 0.54, "near_atoms_angstrom": {"Ge43": [-1.53, 0.85, -0.67], "Ge45": [-0.03, -1.86, -0.64], "Ge61": [-0.03, -0.01, 1.99], "Ge44": [1.66, 0.94, -0.65], "Ge71": [1.92, -1.1, 3.14], "Ge53": [-1.96, 3.31, -0.16], "Ge72": [0.03, 2.22, 3.16], "Ge36": [-0.04, -2.31, -3.11], "Ge34": [-2.01, 1.07, -3.14], "Ge54": [-3.88, 0.01, -0.16], "Ge51": [1.9, -3.41, -0.13], "Ge35": [2.06, 1.15, -3.12], "Ge49": [2.0, 3.37, -0.13], "Ge50": [-1.92, -3.44, -0.11], "Ge48": [3.95, 0.02, -0.12], "Ge67": [-1.94, -1.16, 3.24], "Ge26": [2.0, -1.18, -3.92]}}, "change of HSE06's formation energy in a cell of twice the area, eV": 0.04, "higher_forms_without_the_electronic_search": {"r²SCAN": [{"eV_higher": 1.12, "net_spin_moment_mu_B": 0}]}}], "HSE06's levels beyond that range, without the electronic search, eV": {"+1/0": -0.41}, "charges_tried_and_not_held": {"r²SCAN": {"+4": "a hole lay in the stack's own filled states, wholly or in part", "+3": "a hole lay in the stack's own filled states, wholly or in part"}}, "agreement_of_the_functionals": {"formation_energies_of_one_sign": "5 of 5"}, "run_times": ["r²SCAN relaxation in our DFT code, 2 runs (186 to 187 atoms): 116 to 422 s each on 16 vCPUs (AMD EPYC, AMD EPYC 9755).", "search of the defect's forms with the learned potential PET-MAD, 2 runs (186 atoms): 130 to 178 s each on 16 vCPUs (Intel Xeon).", "r²SCAN single point with a search for lower states in our DFT code (187 atoms): 158 s on 16 vCPUs (AMD EPYC).", "r²SCAN rough single points on the proposed forms in our DFT code, 3 runs (186 atoms): 146 to 188 s each on 16 vCPUs (AMD EPYC 9755).", "r²SCAN relaxation in our DFT code, 50 runs (186 atoms): 11 to 52 s each on one H100.", "relaxations with a learned potential, and not DFT, 12 runs (186 atoms): 3 to 10 s each on one shared H100.", "r²SCAN single point with a search for lower states in our DFT code, 6 runs (186 atoms): 13 to 17 s each on one H100.", "HSE06 relaxation in our DFT code (187 atoms): 456 s on 16 vCPUs (AMD EPYC).", "HSE06 single point with a search for lower states in our DFT code, 14 runs (186 to 187 atoms): 39 to 55 s each on one H100.", "HSE06 relaxation in our DFT code, 12 runs (186 to 373 atoms): 20 to 244 s each on one H100.", "HISS single point with a search for lower states in our DFT code, 5 runs (186 atoms): 55 to 58 s each on one H100.", "HISS single point with a search for lower states in our DFT code (187 atoms): 71 s on one H200.", "TASK single point with a search for lower states in our DFT code, 5 runs (186 atoms): 13 to 19 s each on one H100.", "TASK single point with a search for lower states in our DFT code (187 atoms): 157 s on 16 vCPUs (AMD EPYC).", "HSE06 relaxation in our DFT code (374 atoms): 2,540 s on 60 vCPUs (Intel Xeon)."]}